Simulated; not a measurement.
{"subject": "A step of wet etching: the Ge–N bond of Ge(OH)₃–NHGeH₃, attacked in water by HCl, with 3 further water molecules", "context": "The cluster is a free molecule that stands for one site of germanium oxynitride, with no lattice to hold it. The etchant is met in hydrochloric acid and the SC-2 clean. Clusters and etchants are crossed systematically, so this needn't be a workable etch, and one step's rate isn't a film's etch rate.", "cluster_smiles": "[OH][Ge:1]([OH])([OH])[NH:2][GeH3]", "etchant_smiles": "[ClH:3]", "numbered_atoms": "1 is the centre, 2 leaves it, and 3 or an atom like it attacks. Protons on N, O, S and halogens are free to move, so the names are of the starting forms.", "total_charge": 0, "method": {"search": "A learned potential (OrbMol-v2), with a correction for the solvent that we fitted to DFT, searched at random for the complexes, intermediates and saddles, with protons passing directly or by way of the other molecules. It kept only paths on which the named etchant breaks the named bond, though a water may bind the centre too, and which leave the cluster's other bonds whole. So an attack by another of the molecules, on another bond or on a capping group may be faster. Most of that search ran on a quicker network that we taught to copy the potential, which then refined the lowest. All structures are closed shells, so no path by way of radicals, or of the solid's own electrons and holes, was searched.", "structures_and_vibrations": "B3LYP-D4 in PySCF, in a C-PCM continuum of water with SMD's radii (but at least 2 Å for metals), then converged the lowest candidates, followed each saddle downhill to both its ends by relaxations in short steps, and gave the vibrations, by differences of its forces. Its basis is def2-SVP on H to F, and def2-TZVP on heavier atoms without the main groups' f functions, with diffuse functions on N, chalcogens and halogens. Every structure, vibration and energy here is from DFT or beyond. ", "energies": "Final energies are single points by PySCF, in the def2-TZVPD basis with density fitting, in SMD's continuum of water at 25 °C, with SMD18's radii for Br and I and at least 2 Å for each metal. Elements past Kr have def2's scalar-relativistic core potentials, and there is no other relativity, no spin–orbit coupling and no counterpoise correction. The second continuum is C-PCM, with 1.2 times the van der Waals radii (1.32 Å for H, and at least 2.4 Å for metals) and no surface tensions. The values in a vacuum are on the same structures. There most ions with two or more negative charges don't bind their last electrons, which only the basis holds in. CCSD(T) is a composite estimate of its basis limit in a vacuum, with ωB97M-V's solvation energy added: Hartree–Fock in quadruple zeta, MP2's correlation extrapolated from triple and quadruple zeta (both by PySCF), and Psi4's DLPNO-CCSD(T) less its local MP2 in triple zeta, with its normal cut-offs, but for a tight one on pairs and looser ones on triples. The bases are jun-cc-pV(n+d)Z for H, B to F and Al to Cl, cc-pwCVnZ for the d block, and aug-cc-pwCVnZ less its highest diffuse shell for the heavier p block, with core potentials from Cu on. The d block's outer cores and the heavier p block's d shells are correlated, and other cores are frozen. On 14 small reactions of ours, the local approximation was 0.014 eV (0.6% of their mean size) from canonical CCSD(T) on average, and at most 0.04 eV (3%), and bound every complex a little too weakly.", "charges_and_bond_orders": "Charges, Wiberg's bond orders (both in intrinsic atomic orbitals) and frontier levels are ωB97M-V's in SMD. Atoms are numbered by their lines in that point's own structure, and angles are in degrees.", "free_energies": "A free energy adds to each method's energy the zero-point and thermal terms of a rigid rotor and harmonic oscillator, with Grimme's free-rotor entropy for soft modes, at 1 mol/L. Each state is the lowest arrangement that was found for it, with no symmetry number or entropy of conformers, so values are for one bond. Changes of conformer and of hydrogen bonds, the moves of protons away from an intermediate's centre or within the reactants' and products' complexes, and a metal's uptake of water are all taken to be fast.", "barriers_and_rates": "The barrier is the largest rise in free energy along the path, from the separate reactants, their complex, or any intermediate that is reached before that rise's top. B3LYP-D4, with estimated thermal terms, judges which minima off the path are so reached. But where such a minimum seemed deep enough to raise the barrier, and its way in lay within about 30 kJ/mol of that top, ωB97M-V at 25 °C settles it for all methods. Every method's barrier is along the path that is lowest by ωB97M-V, which needn't be its own lowest. Rates are Eyring's, with no tunnelling or recrossing. The continuum is that of pure water at 25 °C at every temperature, which is a rough stand-in for a hot or concentrated bath, and its own entropy is counted in the energy. Bringing molecules together costs a gas's entropy here, so a barrier from the separate reactants probably grows too fast with temperature, by roughly 15 kJ/mol in 100 K, and these rates give no reliable activation energy."}, "known_errors": "These calculations missed their check against measurements, in every method. On 31 measured rates of molecules in water, ωB97M-V's barriers are 13 kJ/mol (17%) off on average, which is over a hundredfold in rate. It orders 49 of 53 clearly different pairs of molecules' rates rightly, but its differences are about as far off as the measured ones are large. Against 19 etch rates of Si, Ge and their compounds, each taken as one site's barrier, it's 27 kJ/mol (30%) off, and orders only 16 of 21 clear pairs rightly, so it doesn't predict selectivities. Its 22 activation energies are 30 kJ/mol (51%) too low on average. No molecule tested an oxidation, fluoride's attack on Si, or any bond of Si or Ge but Si–O, and nothing tested HfO₂, ZrO₂, a low-k film or any III–V compound but AlN. In our own tests, three new searches in place of the one, with an earlier and less thorough way of following them up, moved 102 barriers by 4 kJ/mol (6%) on average, 13 of them by over 10, and by at most 26. Converging and vibrating the structures again in a triple-zeta basis on every atom moved 21 smaller cases' barriers by 1.2 kJ/mol (1.4%) on average, and by at most 4. The forces leave out the grid's response. Adding it, on a finer grid, moved 34 structures' free energies by 0.3 kJ/mol on average (0.4% of a typical barrier), and by at most 3.", "separate_reactants": {"about": "The zero of every level is the cluster alone at 1 mol/L, and the etchant together with its waters at 1 mol/L, each in the continuum. That leaves out the coming together of Cl⁻ and H₃O⁺ from a dilute bath, whose free energy is +22 kJ/mol by ωB97M-V at 1 mol/L, from three waters round each.", "cluster": {"centre": "Ge2", "centre's_charge": 1.73, "centre's_neighbours": [{"atoms": "Ge2–N5", "group": "NH(Ge), which leaves", "length_ang": 1.799, "bond_order": 0.89, "charge": -1.09, "hydrogen_bonds_accepted": 0}, {"atoms": "Ge2–O1", "group": "OH", "length_ang": 1.791, "bond_order": 0.75, "charge": -0.88, "hydrogen_bonds_accepted": 0, "angle_from_the_leaving_atom": 118}, {"atoms": "Ge2–O3", "group": "OH", "length_ang": 1.788, "bond_order": 0.75, "charge": -0.88, "hydrogen_bonds_accepted": 0, "angle_from_the_leaving_atom": 105}, {"atoms": "Ge2–O4", "group": "OH", "length_ang": 1.788, "bond_order": 0.75, "charge": -0.88, "hydrogen_bonds_accepted": 0, "angle_from_the_leaving_atom": 115}], "highest_filled_eV": -9.652, "lowest_empty_eV": 0.614}, "etchant_with_its_waters": {"molecules": "Cl⁻ + H₃O⁺ + 2 H₂O", "highest_filled_eV": -9.665}}, "mechanism": "associative: the centre takes a new group, and the bond breaks afterwards", "lowest_path_found": [{"point": "the reactants' complex", "molecules": "Ge₂H₈NO₃⁺ + Cl⁻ + 3 H₂O", "free_energy_at_25_C_kJ_per_mol": {"ωB97M-V": -29.7, "PBE0-D3(BJ)": -32.2, "r²SCAN-D4": -29.4, "LC-ωPBE-D3(BJ)": -28.0, "ωB97M-V in C-PCM": -20.8}, "energy_without_thermal_terms_by_ωB97M-V_kJ_per_mol": -96.3, "centre": "Ge2", "centre's_charge": 1.76, "centre's_neighbours": [{"atoms": "Ge2–N5", "group": "NH₂(Ge), which leaves", "length_ang": 1.927, "bond_order": 0.61, "charge": -0.88, "hydrogen_bonds_accepted": 0}, {"atoms": "Ge2–O1", "group": "OH", "length_ang": 1.765, "bond_order": 0.81, "charge": -0.85, "hydrogen_bonds_accepted": 0, "angle_from_the_leaving_atom": 109}, {"atoms": "Ge2–O3", "group": "OH", "length_ang": 1.752, "bond_order": 0.85, "charge": -0.88, "hydrogen_bonds_accepted": 0, "angle_from_the_leaving_atom": 109}, {"atoms": "Ge2–O4", "group": "OH", "length_ang": 1.761, "bond_order": 0.81, "charge": -0.88, "hydrogen_bonds_accepted": 0, "angle_from_the_leaving_atom": 106}]}, {"point": "saddle 1", "what": "Between the two ends of its descents, Ge2–Cl7 forms.", "unstable_mode_per_cm": "81i", "that_mode_mostly_changes": ["Ge2–Cl7"], "free_energy_at_25_C_kJ_per_mol": {"ωB97M-V": -22.6, "PBE0-D3(BJ)": -18.0, "r²SCAN-D4": -19.2, "LC-ωPBE-D3(BJ)": -16.7, "ωB97M-V in C-PCM": -23.5}, "energy_without_thermal_terms_by_ωB97M-V_kJ_per_mol": -86.2, "centre": "Ge2", "centre's_charge": 1.67, "centre's_neighbours": [{"atoms": "Ge2–N5", "group": "NH₂(Ge), which leaves", "length_ang": 1.93, "bond_order": 0.61, "charge": -0.86, "hydrogen_bonds_accepted": 0}, {"atoms": "Ge2–O1", "group": "OH", "length_ang": 1.779, "bond_order": 0.78, "charge": -0.86, "hydrogen_bonds_accepted": 0, "angle_from_the_leaving_atom": 97}, {"atoms": "Ge2–O3", "group": "OH", "length_ang": 1.778, "bond_order": 0.79, "charge": -0.86, "hydrogen_bonds_accepted": 0, "angle_from_the_leaving_atom": 98}, {"atoms": "Ge2–O4", "group": "OH", "length_ang": 1.772, "bond_order": 0.78, "charge": -0.84, "hydrogen_bonds_accepted": 1, "angle_from_the_leaving_atom": 97}, {"atoms": "Ge2–Cl7", "group": "Cl", "length_ang": 2.889, "bond_order": 0.23, "charge": -0.71, "hydrogen_bonds_accepted": 1, "angle_from_the_leaving_atom": 173}], "other_imaginary_modes_counted_as_real_per_cm": ["16i"]}, {"point": "intermediate 1", "what": "an adduct", "molecules": "Ge₂H₈NO₃Cl + 3 H₂O", "free_energy_at_25_C_kJ_per_mol": {"ωB97M-V": -33.1, "PBE0-D3(BJ)": -27.5, "r²SCAN-D4": -29.8, "LC-ωPBE-D3(BJ)": -28.1, "ωB97M-V in C-PCM": -33.3}, "energy_without_thermal_terms_by_ωB97M-V_kJ_per_mol": -99.8, "centre": "Ge2", "centre's_charge": 1.59, "centre's_neighbours": [{"atoms": "Ge2–N5", "group": "NH₂(Ge), which leaves", "length_ang": 1.989, "bond_order": 0.53, "charge": -0.85, "hydrogen_bonds_accepted": 0}, {"atoms": "Ge2–O1", "group": "OH", "length_ang": 1.803, "bond_order": 0.72, "charge": -0.84, "hydrogen_bonds_accepted": 1, "angle_from_the_leaving_atom": 90}, {"atoms": "Ge2–O3", "group": "OH", "length_ang": 1.797, "bond_order": 0.74, "charge": -0.87, "hydrogen_bonds_accepted": 0, "angle_from_the_leaving_atom": 90}, {"atoms": "Ge2–O4", "group": "OH", "length_ang": 1.808, "bond_order": 0.7, "charge": -0.83, "hydrogen_bonds_accepted": 1, "angle_from_the_leaving_atom": 89}, {"atoms": "Ge2–Cl7", "group": "Cl", "length_ang": 2.408, "bond_order": 0.56, "charge": -0.55, "hydrogen_bonds_accepted": 0, "angle_from_the_leaving_atom": 179}]}, {"point": "saddle 2", "what": "Between the two ends of its descents, Ge2–N5 breaks.", "unstable_mode_per_cm": "105i", "that_mode_mostly_changes": ["Ge2–N5"], "free_energy_at_25_C_kJ_per_mol": {"ωB97M-V": 5.8, "PBE0-D3(BJ)": 10.3, "r²SCAN-D4": 9.0, "LC-ωPBE-D3(BJ)": 11.1, "ωB97M-V in C-PCM": 9.7}, "energy_without_thermal_terms_by_ωB97M-V_kJ_per_mol": -53.9, "centre": "Ge2", "centre's_charge": 1.6, "centre's_neighbours": [{"atoms": "Ge2–N5", "group": "NH₂(Ge), which leaves", "length_ang": 2.881, "bond_order": 0.1, "charge": -0.94, "hydrogen_bonds_accepted": 0}, {"atoms": "Ge2–O1", "group": "OH", "length_ang": 1.76, "bond_order": 0.82, "charge": -0.88, "hydrogen_bonds_accepted": 0, "angle_from_the_leaving_atom": 81}, {"atoms": "Ge2–O3", "group": "OH", "length_ang": 1.78, "bond_order": 0.77, "charge": -0.86, "hydrogen_bonds_accepted": 0, "angle_from_the_leaving_atom": 73}, {"atoms": "Ge2–O4", "group": "OH", "length_ang": 1.773, "bond_order": 0.76, "charge": -0.85, "hydrogen_bonds_accepted": 1, "angle_from_the_leaving_atom": 81}, {"atoms": "Ge2–Cl7", "group": "Cl", "length_ang": 2.202, "bond_order": 0.79, "charge": -0.4, "hydrogen_bonds_accepted": 0, "angle_from_the_leaving_atom": 171}]}, {"point": "the products' complex", "molecules": "GeH₄O₄Cl⁻ + GeH₆N⁺ + 2 H₂O", "free_energy_at_25_C_kJ_per_mol": {"ωB97M-V": -38.6, "PBE0-D3(BJ)": -33.4, "r²SCAN-D4": -39.2, "LC-ωPBE-D3(BJ)": -32.0, "ωB97M-V in C-PCM": -35.6}, "energy_without_thermal_terms_by_ωB97M-V_kJ_per_mol": -111.2, "centre": "Ge2", "centre's_charge": 1.63, "centre's_neighbours": [{"atoms": "Ge2–N5", "group": "NH₃(Ge), which leaves", "length_ang": 3.827, "bond_order": 0, "charge": -0.74, "hydrogen_bonds_accepted": 0}, {"atoms": "Ge2–O1", "group": "OH", "length_ang": 1.804, "bond_order": 0.73, "charge": -0.88, "hydrogen_bonds_accepted": 0}, {"atoms": "Ge2–O3", "group": "OH", "length_ang": 1.808, "bond_order": 0.71, "charge": -0.84, "hydrogen_bonds_accepted": 1}, {"atoms": "Ge2–O4", "group": "OH", "length_ang": 1.815, "bond_order": 0.7, "charge": -0.85, "hydrogen_bonds_accepted": 1}, {"atoms": "Ge2–Cl7", "group": "Cl", "length_ang": 2.47, "bond_order": 0.49, "charge": -0.6, "hydrogen_bonds_accepted": 0}, {"atoms": "Ge2–O8", "group": "OH", "length_ang": 1.851, "bond_order": 0.62, "charge": -0.87, "hydrogen_bonds_accepted": 1}]}], "barrier": {"at_25_C_kJ_per_mol": {"ωB97M-V": 39.0, "PBE0-D3(BJ)": 42.4, "r²SCAN-D4": 38.7, "LC-ωPBE-D3(BJ)": 39.2, "ωB97M-V in C-PCM": 43.0}, "range_over_the_methods_kJ_per_mol": 4.3, "that_range_as_percent_of_ωB97M-V's_barrier": 11, "by_ωB97M-V_it_runs": "from intermediate 1 to saddle 2", "its_parts_by_ωB97M-V_kJ_per_mol": {"energy_in_a_vacuum": 50.2, "the_continuum": -4.2, "zero_point_energy": -6.9, "thermal_enthalpy": -0.4, "minus_T_times_entropy": 0.3}, "the_same_rise_by_the_structures'_B3LYP-D4_kJ_per_mol": 40.4}, "rates": [{"celsius": 25, "barrier_by_ωB97M-V_kJ_per_mol": 39.0, "log10_of_the_rate_per_second_with_1_mol_per_L_of_etchant_with_its_parts_together": {"ωB97M-V": 6.0, "PBE0-D3(BJ)": 5.4, "r²SCAN-D4": 6.0, "LC-ωPBE-D3(BJ)": 5.9, "ωB97M-V in C-PCM": 5.3}}, {"celsius": 80, "barrier_by_ωB97M-V_kJ_per_mol": 39.2, "log10_of_the_rate_per_second_with_1_mol_per_L_of_etchant_with_its_parts_together": {"ωB97M-V": 7.1, "PBE0-D3(BJ)": 6.6, "r²SCAN-D4": 7.1, "LC-ωPBE-D3(BJ)": 7.0, "ωB97M-V in C-PCM": 6.5}}], "net_reaction": {"about": "That bond's reaction with the neutral reagent, between separate molecules in the continuum with no explicit water, each at 1 mol/L but for water, which is pure. Against eight measured equilibria, ωB97M-V's net reactions are 28 kJ/mol (109%) too favourable for the four in which HF replaces a borate's OH, and 6 (47%) off on average for the rest.", "smiles": "Cl + [OH][Ge]([OH])([OH])[NH][GeH3] >> [NH2][GeH3] + [OH][Ge]([OH])([OH])[Cl]", "free_energy_at_25_C_kJ_per_mol": {"ωB97M-V": -40.9, "PBE0-D3(BJ)": -45.2, "r²SCAN-D4": -46.5, "LC-ωPBE-D3(BJ)": -35.7, "CCSD(T)": -37.8, "ωB97M-V in C-PCM": -39.0}, "energy_without_thermal_terms_by_ωB97M-V_kJ_per_mol": -42.6}, "other_saddles_or_held_points": {"about": "These are the structures' own B3LYP-D4 energies, with no thermal terms, above the reactants' complex. None is on the paths above.", "list": [{"between": ["the reactants' complex", "an adduct"], "is_a_saddle": true, "energy_kJ_per_mol": 51.9, "changing_bonds_ang": ["Ge–Cl 2.42", "Ge–O 2.66"]}, {"between": ["the products' complex", "an adduct"], "is_a_saddle": true, "energy_kJ_per_mol": 82.7, "changing_bonds_ang": ["Ge–N 2.86"]}]}, "starts_in_the_search": 9558, "series": ["Ge(OH)₃ bound to a bridge or a halogen, in which what changes is the group that leaves", "Ge(OH)₃–NHGeH₃ with each etchant"], "structures_ang": {"the separate cluster": ["O -1.308 0.657 2.060", "Ge -0.188 0.834 0.674", "O -1.070 1.335 -0.799", "O 0.800 2.167 1.340", "N 0.746 -0.618 0.169", "Ge 0.477 -1.714 -1.323", "H -1.903 -0.102 1.950", "H -1.661 2.088 -0.641", "H 1.546 2.388 0.760", "H 1.290 -1.045 0.919", "H 1.570 -2.789 -1.235", "H 0.629 -0.851 -2.586", "H -0.927 -2.350 -1.288"], "the reactants' complex": ["O -1.227 -1.742 -2.664", "Ge -0.727 -1.029 -1.128", "O -1.759 -1.790 0.065", "O 1.015 -1.187 -0.926", "N -1.100 0.861 -1.177", "Ge -0.006 2.016 -2.344", "Cl -0.620 2.146 1.703", "O 1.413 -1.645 2.881", "O -1.229 -0.875 2.496", "O 1.888 0.404 1.078", "H -0.695 -1.433 -3.416", "H -1.571 -1.463 0.999", "H 1.376 -0.595 -0.210", "H -1.019 1.248 -0.204", "H 0.061 1.249 -3.664", "H 1.324 2.117 -1.603", "H -0.806 3.315 -2.401", "H 1.601 -2.484 2.432", "H 1.729 -0.950 2.260", "H -2.089 0.978 -1.441", "H -1.096 0.087 2.335", "H -0.322 -1.210 2.699", "H 1.168 1.051 1.285", "H 2.691 0.930 0.944"], "saddle 1": ["O 1.319 1.137 -1.562", "Ge 0.124 -0.112 -1.139", "O -0.787 -0.941 -2.421", "O 0.343 -0.957 0.403", "N -1.278 1.081 -0.559", "Ge -2.758 0.351 0.499", "Cl 2.204 -1.731 -2.322", "O -0.081 2.927 1.252", "O 0.961 0.722 2.504", "O 1.796 -3.231 0.354", "H 2.096 0.701 -1.955", "H -0.182 -1.546 -2.889", "H 0.859 -1.809 0.389", "H -1.671 1.542 -1.389", "H -2.194 0.255 1.914", "H -3.079 -0.998 -0.141", "H -3.866 1.393 0.341", "H 0.790 0.070 1.784", "H -0.843 1.840 0.017", "H 0.635 3.436 0.844", "H 0.370 2.200 1.750", "H 1.924 0.729 2.611", "H 2.075 -3.032 -0.568", "H 1.243 -4.025 0.283"], "intermediate 1": ["O -0.756 1.123 -1.783", "Ge -0.626 1.557 -0.038", "O 0.313 3.010 0.447", "O -1.415 0.514 1.209", "N 1.025 0.458 0.121", "Ge 1.743 0.084 1.890", "Cl -2.634 2.875 -0.205", "O 0.565 -0.937 -3.151", "O -1.478 -2.220 0.838", "O 0.711 -2.406 -0.762", "H 0.106 -0.170 -2.747", "H -0.257 3.795 0.475", "H -2.306 0.836 1.420", "H 0.881 -0.462 -0.331", "H 0.992 -1.157 2.366", "H 3.236 -0.167 1.656", "H 1.467 1.330 2.731", "H -2.300 -2.426 0.367", "H -0.084 -2.436 -0.171", "H 0.677 -1.545 -2.392", "H -1.497 -1.242 0.970", "H -1.534 1.534 -2.193", "H 1.755 0.923 -0.430", "H 1.415 -2.872 -0.288"], "saddle 2": ["O -2.482 0.218 -1.071", "Ge -1.607 1.100 0.175", "O -1.850 0.616 1.870", "O 0.044 1.528 -0.308", "N -0.349 -1.473 0.483", "Ge 1.342 -1.553 1.300", "Cl -2.696 3.013 0.235", "O 1.561 2.176 1.814", "O -0.970 -1.205 -2.787", "O 1.338 0.144 -2.283", "H -1.906 -0.315 -1.690", "H -0.968 -2.205 0.842", "H 0.611 1.771 0.477", "H -0.267 -1.644 -0.522", "H 1.838 -3.007 1.450", "H 1.195 -0.904 2.689", "H 2.304 -0.744 0.420", "H -0.088 -0.756 -2.720", "H 1.167 2.916 2.302", "H 1.545 1.434 2.441", "H -1.258 -1.074 -3.703", "H -1.407 -0.245 1.977", "H 1.975 -0.445 -1.849", "H 0.930 0.655 -1.542"], "the products' complex": ["O -2.511 2.661 0.853", "Ge -1.621 1.410 -0.096", "O -2.408 -0.182 -0.436", "O -0.083 1.889 -0.931", "N 1.534 -0.445 -1.213", "Ge 2.882 -0.484 0.198", "Cl -2.812 2.278 -2.078", "O -0.718 0.657 1.333", "O -0.585 -2.288 -0.701", "O -0.141 -1.908 2.021", "H -2.277 2.549 1.790", "H 1.955 -0.576 -2.139", "H -0.288 2.338 -1.768", "H 0.811 -1.191 -1.079", "H 2.210 0.197 1.386", "H 3.170 -1.970 0.405", "H 4.055 0.303 -0.388", "H -3.020 -0.089 -1.184", "H 0.020 1.216 1.619", "H -0.338 -0.960 1.804", "H -1.278 -1.589 -0.710", "H 1.021 0.462 -1.210", "H 0.796 -1.917 2.268", "H -0.376 -2.362 0.258"]}, "run_times": ["search by a learned potential (OrbMol-v2) plus a model of solvation (24 atoms): 748 s on 32 vCPUs (AMD EPYC).", "convergence of saddles, with the descents to their ends, by B3LYP-D4 in C-PCM water, in PySCF, 4 runs (24 atoms): 540 to 1,043 s each on 8 vCPUs (AMD EPYC, Intel Xeon).", "relaxation of the lowest candidates by B3LYP-D4 in C-PCM water, in PySCF, 3 runs (24 atoms): 455 to 518 s each on 8 vCPUs (AMD EPYC, Intel Xeon).", "vibrations by B3LYP-D4 in C-PCM water, in PySCF, 6 runs (13 to 24 atoms): 156 to 1,050 s each on 16 vCPUs (AMD EPYC, Intel Xeon).", "def2-TZVPD single points in PySCF, in four functionals in SMD water, and in ωB97M-V also in C-PCM and a vacuum, 11 runs (2 to 24 atoms): 9 to 1,560 s each on 4 vCPUs (AMD EPYC, Intel Xeon).", "search by a learned potential (OrbMol-v2) plus a model of solvation, 2 runs (11 to 13 atoms): 124 s each on 16 vCPUs (AMD EPYC).", "relaxation of the lowest candidates by B3LYP-D4 in C-PCM water, in PySCF, 5 runs (2 to 13 atoms): 16 to 324 s each on 4 vCPUs (AMD EPYC).", "vibrations by B3LYP-D4 in C-PCM water, in PySCF, 4 runs (2 to 11 atoms): 7 to 170 s each on 4 vCPUs (AMD EPYC, Intel Xeon).", "search by a learned potential (OrbMol-v2) plus a model of solvation, 3 runs (2 to 8 atoms): 9 to 186 s each on 4 vCPUs (AMD EPYC, Intel Xeon)."]}